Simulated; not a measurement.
{"formula": "AgBrF5", "space_group": "P-1", "property": "refractive index and optical absorption", "method": {"name": "r²SCAN+rVV10 by independent particles, moved to HSE06's gap, without excitons, local fields, phonons or spin–orbit coupling", "program": "dft", "known_error": "We have no test on magnets, and in our tests on 54 other crystals with direct gaps over 1.2 eV, it missed the refractive index measured below the gap by 3% on average."}, "notes": ["The onsets share the error of HSE06's gap. We have no test on such magnets, and in our tests on 44 magnetic insulators of 3d metals HSE06 missed the measured gap by 0.7 eV on average.", "The remaining notes are on the crystal's structure and ground state.", "Without a U, the gap in r²SCAN+rVV10 of a compound with moments on an open d shell can be several times too narrow.", "r²SCAN+rVV10 can choose the wrong magnetic order, or give one to a crystal that really has none."], "caution": "Some of these results are doubtful; see the notes after them.", "values": {"refractive_index_at_long_wavelengths": 2.07, "electronic_permittivity": 4.29, "refractive_index_at_589_nm": 2.5, "refractive_index_at_589_nm_by_polarisation": {"at 34° from a": 1.76, "at 16° from b": 2.01, "at 37° from c": 3.41}, "birefringence_at_long_wavelengths": 0.848, "birefringence_at_589_nm": 1.651, "abbe_number": null, "onset_of_direct_absorption_at_1_per_μm_eV": 2.54, "onset_above_band_gap_eV": 0.07, "onset_of_direct_absorption_at_10_per_μm_eV": 2.54, "direct_absorption_at_589_nm_per_μm": 0, "efficiency_of_an_ideal_solar_cell_0.5_μm_thick_by_direct_absorption_percent": 11.3}, "structure": {"cell": {"a": 5.285, "b": 5.997, "c": 6.941, "alpha": 92.3, "beta": 98.66, "gamma": 98.71}, "sites": [["Ag", "1a", 0, 0, 0], ["Ag", "1f", 0.5, 0, 0.5], ["Br", "2i", 0.2485, 0.5328, 0.7551], ["F", "2i", 0.2191, 0.4096, 0.9918], ["F", "2i", 0.2847, 0.8424, 0.8831], ["F", "2i", 0.2392, 0.0484, 0.2628], ["F", "2i", 0.2878, 0.6632, 0.4985], ["F", "2i", 0.2204, 0.2437, 0.6461]], "relaxed_in": "r²SCAN+rVV10", "starting_structure": "a calculated one from the Alexandria database"}, "ground_state": {"method": "r²SCAN+rVV10", "program": "dft", "energy_above_hull_meV_per_atom": 26, "magnetic_order": "antiferromagnetic"}, "notes_on_the_results": {"notes": ["Every transition is moved up by 1.73 eV, which makes the least direct gap 2.54 eV, as in HSE06. The band gap in HSE06 is 2.47 eV, and without phonons nothing is absorbed between the two.", "The transition across r²SCAN+rVV10's least direct gap is weak: its Kane energy 2|p|²/m is 0.74 eV, as a mean over polarisations. No transition at that point up to 3.0 eV higher has a mean Kane energy of 1 eV. But absorption is strong just above that gap, so the transition across the least direct gap doesn't describe the edge.", "Some polarisation reaches 1 per μm at 2.54 eV, and at 2.83 eV all of them do, a spread of 0.28 eV. The first polarisation lies at 42° from c and the last at 31° from a, 88° apart.", "Up to 10 eV, the mean ε₂, smoothed by 0.1 eV, has peaks of 9.8 at 2.7 eV, 0.60 at 4.9 eV and 3.9 at 7.9 eV.", "The mean index rises by 1.9970 from 656 to 486 nm, for an Abbe number of 0.8, which doesn't count, since the crystal absorbs at or near those wavelengths.", "Sunlight (AM1.5G) offers 6.6 mA/cm² above the band gap of 2.47 eV, of which a film 500 nm thick on a mirror, with no reflection at its front, absorbs 5.7 by direct transitions. With only the radiative loss of a perfect absorber with that gap, a film's efficiency would be 11.3%. That is as uncertain as the absorption near the edge.", "The shift exceeds the gap that it corrects, so the strength of the absorption near the edge is uncertain. Where that absorption is strong, the index is uncertain too, even at long wavelengths. In a magnet one shift for all transitions is crude, and those within an ion's own shell, which colour many such crystals, are missing. Local fields, which are strong in a molecule or a molecular ion, would lower the index most along its bonds, and can halve the birefringence.", "The remaining notes are on the crystal's structure and ground state.", "The crystal's relaxation moved far from the starting structure."]}, "run_times": {"this_property": ["HSE06 single point with band energies (28 atoms, 18 k-points, bands at 10 k-points, spin-polarised): 67 s on 16 vCPUs (AMD EPYC).", "r²SCAN+rVV10 single point with independent-particle optics (28 atoms, 105 k-points, 211 bands, k·p interpolation between the k-points, spin-polarised): 2.3 min on 16 vCPUs (AMD EPYC).", "r²SCAN+rVV10 single point with independent-particle optics (28 atoms, 105 k-points, 1 k-point for the optics, 37 empty bands, spin-polarised): 73 s on 16 vCPUs (AMD EPYC).", "Together these used 74 vCPU-minutes."]}}